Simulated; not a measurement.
{"material": "PdSb₂", "family": "alloyed compounds of solder joints and wire bonds", "design": {"compound": "PdSb2", "pad_additive": "none", "pad_percent": 10, "solder_additive": "none", "solder_percent": 40}, "formula": "PdSb2", "started_from": "a measured structure of the plain compound (Zeitschrift für anorganische und allgemeine Chemie, 1994; Crystallography Open Database 9012347)", "space_group_of_that_start": "Pa-3", "method": "r²SCAN, at 0 K, with the cell and atoms relaxed and without spin–orbit coupling", "check_against_measurements": {"summary": "For plain compounds the change of volume passed its check against diffraction, where differences between two missed by 1.6 percentage points (root mean square, 106 crystals), or 2.1 for those of Fe and Co (19). So did an additive's effect on it in alloys without Fe or Co, missing by 0.8 in 10 series. The heat was compared with calorimetry on 52 crystals, and on 11 additions, whose effects it missed by 3.7 kJ for each mole of atoms, against a bar of 2.5, and the energy above rivals is unchecked.", "properties": {"change of volume": {"bar": "missed, with an error in an additive's effect of 1.01 percentage points in alloys with Fe or Co, the only ones that missed, against a bar of 1 and 1.7 for predicting no change", "least_change_taken_as_resolved": "2.2 percentage points"}, "heat of reaction": {"bar": "missed, with an error in a change of 11 kJ for each mole of atoms, against a bar of 8 and 27 for predicting no change", "least_change_taken_as_resolved": "11.1 kJ/mol of atoms"}}}, "warnings": "The compound is in the lowest of the ordered structures that were tried, which isn't always the one that is known, and it may form only when hot or under pressure. Most measured compounds of Cu, Ni, Fe and Co give out more heat than is calculated, so a positive heat needn't mean that one doesn't form. The rivals are the elements and a list of binary compounds, calculated in the same way, with no solid solutions or ternary compounds. Phonons aren't tested.", "volume_change_on_forming_from_the_solid_elements_percent": -11.15, "heat_of_formation_kJ_per_mole_of_atoms": -33.65, "energy_above_its_rivals_kJ_per_mole_of_atoms": -5.59, "rivals_lowest_mixture_by_shares_of_the_atoms": {"Sb": 0.333, "PdSb": 0.667}, "largest_move_of_an_atom_on_relaxing_angstrom": 0.01, "largest_strain_of_the_cells_shape_percent": 0.0, "passes_the_test_of_stability": true, "test_of_stability": "On relaxing, no atom moves by over 0.6 Å and the cell's shape strains by at most 12%. The crystal also lies at most 5 kJ for each mole of atoms above its rivals, or, if the compound without additives already lies above its own rivals, at most 5 kJ more than that.", "volume_cubic_angstrom_per_atom": 23.137, "density_g_per_cm3": 8.372, "structure_before_relaxing": {"cell_angstrom": [[6.464, 0.0, 0.0], [0.0, 6.464, 0.0], [0.0, 0.0, 6.464]], "symbols": ["Pd", "Pd", "Pd", "Pd", "Sb", "Sb", "Sb", "Sb", "Sb", "Sb", "Sb", "Sb"], "fractional_positions": [[0.0, 0.0, 0.0], [0.5, 0.0, 0.5], [0.5, 0.5, 0.0], [0.0, 0.5, 0.5], [0.3733, 0.3733, 0.3733], [0.6267, 0.6267, 0.6267], [0.1267, 0.6267, 0.8733], [0.8733, 0.3733, 0.1267], [0.8733, 0.1267, 0.6267], [0.1267, 0.8733, 0.3733], [0.6267, 0.8733, 0.1267], [0.3733, 0.1267, 0.8733]]}, "structure_after_relaxing": {"cell_angstrom": [[6.5237, 0.0, 0.0], [-0.0, 6.5237, 0.0], [0.0, 0.0, 6.5237]], "symbols": ["Pd", "Pd", "Pd", "Pd", "Sb", "Sb", "Sb", "Sb", "Sb", "Sb", "Sb", "Sb"], "fractional_positions": [[0.0, 0.0, 0.0], [0.5, 0.0, 0.5], [0.5, 0.5, 0.0], [-0.0, 0.5, 0.5], [0.37415, 0.37415, 0.37415], [0.62585, 0.62585, 0.62585], [0.12585, 0.62585, 0.87415], [0.87415, 0.37415, 0.12585], [0.87415, 0.12585, 0.62585], [0.12585, 0.87415, 0.37415], [0.62585, 0.87415, 0.12585], [0.37415, 0.12585, 0.87415]]}, "unused_percentage": "Where the design's additive is \"none\", nothing is added, and the percentage beside it has no effect.", "run_times": ["r²SCAN relaxation of the cell, 2 runs (12 atoms): 9 to 18 s each on 16 vCPUs (AMD EPYC).", "r²SCAN bands in the DFT code (12 atoms): 7 s on 16 vCPUs (AMD EPYC)."]}